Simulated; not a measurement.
{"formula": "ZnInGaO4", "space_group": "R3m", "property": "point defect", "of": {"defect": "K on Zn's site"}, "method": {"name": "r²SCAN supercell at one k-point, searched from several starting structures in PBEsol, relaxed in VASP, given its energies by single points in our DFT code, corrected for its size, and set against HSE06's band edges, with VASP's changes of energy in a larger supercell of 175 atoms", "program": "VASP 6.6.1 for the supercells' structures, with our DFT code for their energies, our DFT code for the band edges and the permittivity, and pydefect 0.10.1 for the correction", "known_error": "Twenty-four acceptors' levels were 0.26 eV from measured ones on average, and mostly too deep, and localised holes were up to 0.8 eV too deep; formation energies were 0.5 eV off for Schottky and Frenkel pairs, nearly all in halides, and a like calculation of neutral oxygen vacancies was 0.8 eV off; those tests had no larger supercell, with which 21 acceptors' error fell from 0.22 to 0.16 eV. All those tests but the oxygen vacancies' had VASP's energies for the supercells, and not our DFT code's. The cells weren't relaxed again in our DFT code, which would usually change the energies only slightly. A capture's relaxation and emission peak are more sensitive to that."}, "notes": ["Charges from +1 to −1 were calculated, in a supercell of 63 atoms whose images lie 9.9 Å apart. There, at one mean-value k-point, away from Γ, VASP relaxed 13 defect structures with PBEsol, and then, with r²SCAN, the best at each charge that the defect held. A relaxation stops, often at its first step in the second functional, once it is predicted to gain under 4 meV more in the first or 8 meV in the second, and that gain is counted. One that runs out of steps may have up to 50 meV left. The size correction (after Kumagai and Oba) uses a static permittivity of 9.4 to 13.0 by axis.", "O₂ is taken as no richer than at 1000 K and 1 bar, and all else is at 0 K.", "The remaining notes are on the crystal's structure and ground state.", "The gap of an oxide of Zn, Cd, In or tetravalent Sn in r²SCAN is often half the real one."], "caution": "Some of these results are doubtful; see the notes after them.", "structure": {"cell": {"a": 3.311, "c": 25.764}, "sites": [["Zn", "3a", 0, 0, 0], ["In", "3a", 0, 0, 0.2157], ["Ga", "3a", 0, 0, 0.4316], ["O", "3a", 0, 0, 0.0977], ["O", "3a", 0, 0, 0.3553], ["O", "3a", 0, 0, 0.5074], ["O", "3a", 0, 0, 0.9235]], "relaxed_in": "r²SCAN", "starting_structure": "a calculated one from the Materials Project"}, "values": {"host_band_gap_eV": 3.01, "stable_charges": [0, -1], "further_charges_may_be_stable": true, "transition_levels": [{"charges": "0/-1", "above_valence_band_eV": 1.0, "below_conduction_band_eV": 2.01, "kind": "hole localised at the defect"}], "formation_energy_with_fermi_level_at_valence_band_top_eV": {"+1": 4.05, "0": 3.54, "-1": 4.54}, "formation_energy_with_fermi_level_in_mid_gap_eV": 3.04, "growth_for_these_energies": {"favours_the_defect": "most", "chemical_potentials_from_elements_at_0_K_eV": {"K": -2.23, "Zn": -2.17}, "in_equilibrium_with": ["the phases into which the crystal would decompose, in its place", "O₂ gas at 1000 K and 1 bar", "solid ZnO from the Materials Project", "solid ZnGa₂O₄ from the Materials Project", "solid KGaO₂ from the Materials Project"]}, "unpaired_electrons": {"0": 1, "-1": 0}, "capture_of_a_carrier": {"charge_before": 0, "captures": "electron", "zero_phonon_line_eV": 2.01, "relaxation_energy_eV": 0.86, "mean_phonon_energy_meV": 49, "huang_rhys_factor": 17.5, "classical_barrier_to_nonradiative_capture_eV": 0.38, "emission_peak_if_radiative_eV": 1.14, "emission_width_at_300_K_eV": 0.56}}, "ground_state": {"method": "r²SCAN", "program": "our DFT code", "energy_above_hull_meV_per_atom": 22, "magnetic_order": "none"}, "notes_on_the_results": {"notes": ["Aligned by the mean electrostatic potential, HSE06's valence-band top lies 0.96 eV below r²SCAN's, and its conduction-band bottom 0.29 eV above r²SCAN's, whose gap is 1.76 eV with the supercell's settings. Unless it is said below, a deep level stays put while those edges move, so its depth changes by that edge's shift.", "The formation energies and levels are from single points in our DFT code with r²SCAN, at the same k-point, on the structures that VASP relaxed: the perfect cell's and the defect's at charges of +1, 0 and −1, and also as the trapped hole distorts it. The elements' energies are our DFT code's too, as the chemical potentials are. The structures, the spins, the orbitals that decide which states count, the changes in the larger supercell and the relaxation that follows a capture are VASP's. So are r²SCAN's own gap and band edges above, and the energy by which the perfect crystal traps a carrier, which therefore compares only roughly with the energies here.", "With r²SCAN, VASP also relaxed the states that are stable or nearly so in a larger supercell, of 175 atoms whose images lie 12.8 Å apart, and corrected them likewise. That changed their energies by −0.01 eV at 0 with the hole trapped, −0.14 eV at 0 with the hole trapped in another way and −0.19 eV at −1. The results include those changes, while the structures, the relaxation that follows a capture and any other state's energy are the first cell's. Counting from the valence-band top, the first cell alone gave (0/−1) at 1.18 eV. A still larger cell might move (0/−1) and the formation energy by up to as much again, either way.", "At the level (0/−1) the hole is localised on a single O (one with 1 Ga, 1 K and 2 Zn neighbours). Its energy is taken from the orbital that it empties, in the distorted cell with that orbital filled, since r²SCAN would spread it out, and moves with the valence-band top from r²SCAN to HSE06. It isn't known whether the defect can turn positive, since no starting structure put a second hole into the first one's distortion.", "At a charge of −1, it has 5 O at 2.32 to 2.58 Å, where Zn had 5 O at 1.97 to 2.52 Å. At a charge of 0 the defect has the localised hole. 65% of its orbital is on one O, with 10% on one K nearby. The O's bond to Ga, of 1.89 Å, lengthens by 0.19 Å, its 2 bonds to Zn, of 1.92 Å, lengthen by 0.05 Å, and its bond to K, of 2.43 Å, shortens by 0.05 Å.", "At a charge of +1 it or the atoms near it can rearrange, but the best such structure that was found misses being stable by 0.50 eV where it comes nearest: it has 6 O at 2.40 to 2.92 Å and 2 Zn at 2.78 to 2.81 Å, where Zn had 4 O at 1.99 Å, and lies 1.1 Å off the site, and one O atom has moved 1.5 Å off its site, and two O have formed a bond of 1.53 Å.", "These energies put the crystal 22 meV per atom above its competing phases of other formulas, which is within the functional's error, so it is taken as level with them, which narrows the chemical potentials' range or fixes them.", "At a charge of 0 the defect can capture an electron from the conduction-band bottom, which frees 2.01 eV. The atoms then move, by 2.5 amu^½ Å in mass-weighted distance, and give 0.86 eV to phonons, so the emission peaks at 1.14 eV. Of that relaxation, 0.36 eV is the correction for the cell's size, mostly for the ions' polarisation beyond it. The motion and its forces are only those within the cell. By the forces that set off that motion, the phonons' mean energy is 49 meV, and so the Huang–Rhys factor is 18. That makes the band 0.49 eV wide at half its height in the cold, and 0.56 eV at 300 K. The two states' parabolas cross 0.38 eV up, which is the classical barrier to capture without light. Any error in HSE06's gap passes into these energies. Stiff modes rule the phonons' mean energy, so the Huang–Rhys factor is a lower bound. In our tests in GaN, this method's emission peaks were 0.15 to 0.9 eV too low.", "By this method a hole also traps itself in the perfect crystal, by perhaps 0.25 eV, so no more than the rest of its depth binds it to the defect.", "Only the nearest neighbours are listed, so longer bonds may be left out. HSE06 often makes so wide a gap too narrow, by a few tenths of an eV or, in the widest, by over 2 eV, so levels may lie further from one edge or both than is given, and one just inside the true gap may be missed. The edges' error also passes into the formation energies of charged states, and of those with a shallow or localised carrier."]}, "run_times": {"this_property": ["Our DFT code, r²SCAN single point, 6 runs: from 4 s (7 atoms, 121 k-points) to 35 s (63 atoms, 1 k-point, spin-polarised) on 4 vCPUs, summing to 1.8 min.", "Our DFT code, HSE06 single point with band energies (7 atoms, 121 k-points, bands at 3 k-points): 31 s on 16 vCPUs (AMD EPYC).", "Our DFT code, r²SCAN single point with band energies, 2 runs (7 atoms, 432 k-points): 5 s (bands at 4 k-points) and 11 s (bands at 19 k-points) on 4 vCPUs.", "Our DFT code, r²SCAN DFPT Γ-point phonons, permittivity and Born charges with their ground state (7 atoms, 256 k-points, further k-points of its own for the field's response): 15 s on 16 vCPUs (AMD EPYC).", "pydefect, finite-size charge corrections, 24 runs: 2 to 5 s each on 4 vCPUs, summing to 74 s.", "Its runs, timed or not, include those on the perfect crystal, and any on an element, but not those behind its hull of competing phases."]}}